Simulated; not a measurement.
{"material": "amorphous Si₀.₉Be₀.₁O₁.₉ on GaN", "family": "amorphous insulators on GaN and silicon carbide", "design": {"channel": "GaN", "host": "Si", "guest": "Be", "share": 0.1, "nitrogen": 0}, "what": "one periodic stack of amorphous Si₀.₉Be₀.₁O₁.₉ and GaN(0001), with two interfaces", "formula": "Be4Ga120H18N120O89Si38", "method": "Quenched from the melt with the learned potential PET-MAD, and partly relaxed in r²SCAN with the channel's inner planes held. The barriers use this stack's line-up, HSE06 edges for the channel, and dielectric-dependent PBE0 edges for the vibrating glass. The channel is two mirrored halves, whose backs are capped with hydrogen and face each other across a gap.", "check_against_measurements": {"summary": "Barriers for holes were compared with 18 photoemission values from three groups, mostly of simple oxides on GaN. A change of insulator within one group's values was 0.63 eV off, against 1.03 eV for predicting no change, but among the metal oxides alone it was hardly better than predicting no change. Barriers for electrons failed the same check (1.6 eV off, no better than no change), and oxynitrides, the interface's own dipole and the other properties are unchecked.", "properties": {"barrier for holes": {"bar": "missed, with an error in a change of 0.63 eV, where 0.5 was allowed and predicting no change gives 1.03", "least_change_taken_as_resolved": "0.65 eV"}}, "failed": {"barrier for electrons": "an error in a change of 1.63 eV, against a bar of 0.50 and 1.60 for predicting no change"}}, "caveats": ["The hybrid's gaps of these glasses can miss those of real films by about 2 eV either way. Silica's is 9.9 eV against a measured 8.9 (Afanas'ev and Stesmans, 2000), and MgO's barriers on GaN are 2.3 eV for holes and 0.1 for electrons, against a measured 1.2 and 2.8 (Supardan and colleagues, 2019)."], "caution": "Some of these results are doubtful; see the notes after them.", "against_photoemission": "This very pair wasn't compared. In the check's SiO₂ on GaN, the barrier for holes is within 0.1 eV of the median of 2 series of measurements (whose values span 1.2 eV). This design may miss by another amount.", "quench_ps": 13.8, "barriers_ev": {"electrons": 3.701, "holes": 2.665}, "r2scan_gap_at_one_k_point_ev": 2.23, "largest_force_left_ev_angstrom": 0.06, "structure_from_learned_potential": {"lattice_angstrom": [[9.567, 5.524, 0.0], [-9.567, 5.524, 0.0], [0.0, 0.0, 47.669]], "sites_fractional": [["Ga", 0.0129, 0.5004, 0.5898], ["Ga", 0.1663, 0.8321, 0.586], ["Ga", 0.0083, 0.9964, 0.5894], ["Ga", 0.1637, 0.3283, 0.5896], ["Ga", 0.3361, 0.67, 0.5908], ["Ga", 0.3436, 0.175, 0.5869], ["Ga", 0.5012, 0.505, 0.5861], ["Ga", 0.6733, 0.832, 0.5887], ["Ga", 0.4962, 0.9996, 0.5889], ["Ga", 0.6685, 0.3352, 0.5822], ["Ga", 0.8387, 0.6668, 0.5898], ["Ga", 0.8318, 0.1548, 0.5906], ["N", 0.1736, 0.6681, 0.5744], ["N", 0.3353, 0.0038, 0.5742], ["N", 0.1729, 0.1679, 0.5754], ["N", 0.3294, 0.501, 0.5759], ["N", 0.5058, 0.837, 0.5761], ["N", 0.5069, 0.3423, 0.5724], ["N", 0.6721, 0.6672, 0.5748], ["N", 0.8402, 0.9963, 0.5753], ["N", 0.6666, 0.165, 0.5766], ["N", 0.8419, 0.4989, 0.5761], ["N", 0.9983, 0.8285, 0.5735], ["N", 0.9939, 0.3244, 0.5758], ["Ga", 0.1681, 0.6667, 0.534], ["Ga", 0.3335, 0.0004, 0.5337], ["Ga", 0.1668, 0.1667, 0.5345], ["Ga", 0.3315, 0.5004, 0.5346], ["Ga", 0.5004, 0.8332, 0.5348], ["Ga", 0.4997, 0.3344, 0.5322], ["Ga", 0.6683, 0.6674, 0.5341], ["Ga", 0.8346, 0.9993, 0.5346], ["Ga", 0.6669, 0.1647, 0.5341], ["Ga", 0.8368, 0.5022, 0.5341], ["Ga", 0.9992, 0.8329, 0.5337], ["Ga", 0.9988, 0.3318, 0.5349], ["N", 0.0, 0.5, 0.5207], ["N", 0.1667, 0.8333, 0.5207], ["N", 0.0, 0.0, 0.5207], ["N", 0.1667, 0.3333, 0.5207], ["N", 0.3333, 0.6667, 0.5207], ["N", 0.3333, 0.1667, 0.5207], ["N", 0.5, 0.5, 0.5207], ["N", 0.6667, 0.8333, 0.5207], ["N", 0.5, 0.0, 0.5207], ["N", 0.6667, 0.3333, 0.5207], ["N", 0.8333, 0.6667, 0.5207], ["N", 0.8333, 0.1667, 0.5207], ["Ga", 0.0, 0.5, 0.4796], ["Ga", 0.1667, 0.8333, 0.4796], ["Ga", 0.0, 0.0, 0.4796], ["Ga", 0.1667, 0.3333, 0.4796], ["Ga", 0.3333, 0.6667, 0.4796], ["Ga", 0.3333, 0.1667, 0.4796], ["Ga", 0.5, 0.5, 0.4796], ["Ga", 0.6667, 0.8333, 0.4796], ["Ga", 0.5, 0.0, 0.4796], ["Ga", 0.6667, 0.3333, 0.4796], ["Ga", 0.8333, 0.6667, 0.4796], ["Ga", 0.8333, 0.1667, 0.4796], ["N", 0.1667, 0.6667, 0.4662], ["N", 0.3333, 1.0, 0.4662], ["N", 0.1667, 0.1667, 0.4662], ["N", 0.3333, 0.5, 0.4662], ["N", 0.5, 0.8333, 0.4662], ["N", 0.5, 0.3333, 0.4662], ["N", 0.6667, 0.6667, 0.4662], ["N", 0.8333, 1.0, 0.4662], ["N", 0.6667, 0.1667, 0.4662], ["N", 0.8333, 0.5, 0.4662], ["N", 0.0, 0.8333, 0.4662], ["N", 1.0, 0.3333, 0.4662], ["Ga", 0.1667, 0.6667, 0.4251], ["Ga", 0.3333, 1.0, 0.4251], ["Ga", 0.1667, 0.1667, 0.4251], ["Ga", 0.3333, 0.5, 0.4251], ["Ga", 0.5, 0.8333, 0.4251], ["Ga", 0.5, 0.3333, 0.4251], ["Ga", 0.6667, 0.6667, 0.4251], ["Ga", 0.8333, 1.0, 0.4251], ["Ga", 0.6667, 0.1667, 0.4251], ["Ga", 0.8333, 0.5, 0.4251], ["Ga", 0.0, 0.8333, 0.4251], ["Ga", 1.0, 0.3333, 0.4251], ["N", 0.0, 0.5, 0.4117], ["N", 0.1667, 0.8333, 0.4117], ["N", 0.0, 0.0, 0.4117], ["N", 0.1667, 0.3333, 0.4117], ["N", 0.3333, 0.6667, 0.4117], ["N", 0.3333, 0.1667, 0.4117], ["N", 0.5, 0.5, 0.4117], ["N", 0.6667, 0.8333, 0.4117], ["N", 0.5, 0.0, 0.4117], ["N", 0.6667, 0.3333, 0.4117], ["N", 0.8333, 0.6667, 0.4117], ["N", 0.8333, 0.1667, 0.4117], ["Ga", 0.0, 0.5, 0.3707], ["Ga", 0.1667, 0.8333, 0.3707], ["Ga", 0.0, 0.0, 0.3707], ["Ga", 0.1667, 0.3333, 0.3707], ["Ga", 0.3333, 0.6667, 0.3707], ["Ga", 0.3333, 0.1667, 0.3707], ["Ga", 0.5, 0.5, 0.3707], ["Ga", 0.6667, 0.8333, 0.3707], ["Ga", 0.5, 0.0, 0.3707], ["Ga", 0.6667, 0.3333, 0.3707], ["Ga", 0.8333, 0.6667, 0.3707], ["Ga", 0.8333, 0.1667, 0.3707], ["N", 0.1667, 0.6667, 0.3572], ["N", 0.3333, 1.0, 0.3572], ["N", 0.1667, 0.1667, 0.3572], ["N", 0.3333, 0.5, 0.3572], ["N", 0.5, 0.8333, 0.3572], ["N", 0.5, 0.3333, 0.3572], ["N", 0.6667, 0.6667, 0.3572], ["N", 0.8333, 1.0, 0.3572], ["N", 0.6667, 0.1667, 0.3572], ["N", 0.8333, 0.5, 0.3572], ["N", 0.0, 0.8333, 0.3572], ["N", 1.0, 0.3333, 0.3572], ["H", 0.3333, 1.0, 0.3358], ["H", 0.1667, 0.1667, 0.3358], ["H", 0.3333, 0.5, 0.3358], ["H", 0.5, 0.8333, 0.3358], ["H", 0.6667, 0.6667, 0.3358], ["H", 0.6667, 0.1667, 0.3358], ["H", 0.8333, 0.5, 0.3358], ["H", 0.0, 0.8333, 0.3358], ["H", 1.0, 0.3333, 0.3358], ["Ga", 0.0011, 0.5082, 0.0018], ["Ga", 0.1609, 0.8302, 0.9999], ["Ga", 0.9996, 0.0033, 0.9998], ["Ga", 0.166, 0.3458, 0.0004], ["Ga", 0.3419, 0.676, 0.9983], ["Ga", 0.3295, 0.1609, 0.0022], ["Ga", 0.4969, 0.4976, 0.9975], ["Ga", 0.6729, 0.8293, 0.0017], ["Ga", 0.5178, 0.005, 0.9978], ["Ga", 0.67, 0.3528, 0.0007], ["Ga", 0.8198, 0.672, 0.9998], ["Ga", 0.8367, 0.1746, 0.0012], ["N", 0.1739, 0.6721, 0.0134], ["N", 0.339, 0.9982, 0.0109], ["N", 0.1682, 0.1745, 0.0113], ["N", 0.3329, 0.5051, 0.0128], ["N", 0.5079, 0.8375, 0.0136], ["N", 0.4908, 0.3288, 0.0131], ["N", 0.6517, 0.6551, 0.0161], ["N", 0.8339, 0.0045, 0.0141], ["N", 0.6699, 0.1816, 0.0127], ["N", 0.8372, 0.5125, 0.0144], ["N", 0.9967, 0.8349, 0.0137], ["N", 0.0025, 0.3402, 0.0144], ["Ga", 0.1687, 0.6675, 0.0542], ["Ga", 0.3347, 0.9989, 0.0538], ["Ga", 0.1663, 0.1677, 0.0543], ["Ga", 0.3344, 0.5017, 0.0538], ["Ga", 0.5009, 0.8333, 0.0542], ["Ga", 0.4993, 0.334, 0.0544], ["Ga", 0.6648, 0.6647, 0.0554], ["Ga", 0.8331, 0.0001, 0.0546], ["Ga", 0.6667, 0.1687, 0.054], ["Ga", 0.834, 0.5021, 0.0548], ["Ga", 0.9989, 0.8326, 0.0542], ["Ga", 0.0005, 0.3342, 0.055], ["N", 0.0, 0.5, 0.0679], ["N", 0.1667, 0.8333, 0.0679], ["N", 0.0, 0.0, 0.0679], ["N", 0.1667, 0.3333, 0.0679], ["N", 0.3333, 0.6667, 0.0679], ["N", 0.3333, 0.1667, 0.0679], ["N", 0.5, 0.5, 0.0679], ["N", 0.6667, 0.8333, 0.0679], ["N", 0.5, 0.0, 0.0679], ["N", 0.6667, 0.3333, 0.0679], ["N", 0.8333, 0.6667, 0.0679], ["N", 0.8333, 0.1667, 0.0679], ["Ga", 0.0, 0.5, 0.109], ["Ga", 0.1667, 0.8333, 0.109], ["Ga", 0.0, 0.0, 0.109], ["Ga", 0.1667, 0.3333, 0.109], ["Ga", 0.3333, 0.6667, 0.109], ["Ga", 0.3333, 0.1667, 0.109], ["Ga", 0.5, 0.5, 0.109], ["Ga", 0.6667, 0.8333, 0.109], ["Ga", 0.5, 0.0, 0.109], ["Ga", 0.6667, 0.3333, 0.109], ["Ga", 0.8333, 0.6667, 0.109], ["Ga", 0.8333, 0.1667, 0.109], ["N", 0.1667, 0.6667, 0.1224], ["N", 0.3333, 1.0, 0.1224], ["N", 0.1667, 0.1667, 0.1224], ["N", 0.3333, 0.5, 0.1224], ["N", 0.5, 0.8333, 0.1224], ["N", 0.5, 0.3333, 0.1224], ["N", 0.6667, 0.6667, 0.1224], ["N", 0.8333, 1.0, 0.1224], ["N", 0.6667, 0.1667, 0.1224], ["N", 0.8333, 0.5, 0.1224], ["N", 0.0, 0.8333, 0.1224], ["N", 1.0, 0.3333, 0.1224], ["Ga", 0.1667, 0.6667, 0.1635], ["Ga", 0.3333, 1.0, 0.1635], ["Ga", 0.1667, 0.1667, 0.1635], ["Ga", 0.3333, 0.5, 0.1635], ["Ga", 0.5, 0.8333, 0.1635], ["Ga", 0.5, 0.3333, 0.1635], ["Ga", 0.6667, 0.6667, 0.1635], ["Ga", 0.8333, 1.0, 0.1635], ["Ga", 0.6667, 0.1667, 0.1635], ["Ga", 0.8333, 0.5, 0.1635], ["Ga", 0.0, 0.8333, 0.1635], ["Ga", 1.0, 0.3333, 0.1635], ["N", 0.0, 0.5, 0.1769], ["N", 0.1667, 0.8333, 0.1769], ["N", 0.0, 0.0, 0.1769], ["N", 0.1667, 0.3333, 0.1769], ["N", 0.3333, 0.6667, 0.1769], ["N", 0.3333, 0.1667, 0.1769], ["N", 0.5, 0.5, 0.1769], ["N", 0.6667, 0.8333, 0.1769], ["N", 0.5, 0.0, 0.1769], ["N", 0.6667, 0.3333, 0.1769], ["N", 0.8333, 0.6667, 0.1769], ["N", 0.8333, 0.1667, 0.1769], ["Ga", 0.0, 0.5, 0.2179], ["Ga", 0.1667, 0.8333, 0.2179], ["Ga", 0.0, 0.0, 0.2179], ["Ga", 0.1667, 0.3333, 0.2179], ["Ga", 0.3333, 0.6667, 0.2179], ["Ga", 0.3333, 0.1667, 0.2179], ["Ga", 0.5, 0.5, 0.2179], ["Ga", 0.6667, 0.8333, 0.2179], ["Ga", 0.5, 0.0, 0.2179], ["Ga", 0.6667, 0.3333, 0.2179], ["Ga", 0.8333, 0.6667, 0.2179], ["Ga", 0.8333, 0.1667, 0.2179], ["N", 0.1667, 0.6667, 0.2314], ["N", 0.3333, 1.0, 0.2314], ["N", 0.1667, 0.1667, 0.2314], ["N", 0.3333, 0.5, 0.2314], ["N", 0.5, 0.8333, 0.2314], ["N", 0.5, 0.3333, 0.2314], ["N", 0.6667, 0.6667, 0.2314], ["N", 0.8333, 1.0, 0.2314], ["N", 0.6667, 0.1667, 0.2314], ["N", 0.8333, 0.5, 0.2314], ["N", 0.0, 0.8333, 0.2314], ["N", 1.0, 0.3333, 0.2314], ["H", 0.3333, 1.0, 0.2528], ["H", 0.1667, 0.1667, 0.2528], ["H", 0.3333, 0.5, 0.2528], ["H", 0.5, 0.8333, 0.2528], ["H", 0.6667, 0.6667, 0.2528], ["H", 0.6667, 0.1667, 0.2528], ["H", 0.8333, 0.5, 0.2528], ["H", 0.0, 0.8333, 0.2528], ["H", 1.0, 0.3333, 0.2528], ["O", 0.6537, 0.5748, 0.919], ["O", 0.8971, 0.2283, 0.7611], ["O", 0.0471, 0.356, 0.846], ["O", 0.4093, 0.7194, 0.629], ["O", 0.3738, 0.6937, 0.7058], ["O", 0.8441, 0.9707, 0.6703], ["Si", 0.9676, 0.4609, 0.689], ["O", 0.4042, 0.0439, 0.7628], ["O", 0.7888, 0.218, 0.8267], ["O", 0.3896, 0.7103, 0.9609], ["Si", 0.2508, 0.7455, 0.8002], ["O", 0.3489, 0.4977, 0.908], ["O", 0.3076, 0.8184, 0.6701], ["O", 0.8309, 0.6293, 0.6268], ["O", 0.263, 0.587, 0.8645], ["O", 0.0094, 0.0071, 0.9618], ["O", 0.5823, 0.9159, 0.663], ["Si", 0.2235, 0.9144, 0.9378], ["O", 0.9774, 0.3843, 0.9169], ["Si", 0.253, 0.9169, 0.7529], ["O", 0.1309, 0.8144, 0.9625], ["O", 0.0319, 0.9628, 0.8673], ["O", 0.2545, 0.0362, 0.6568], ["O", 0.4472, 0.9882, 0.6282], ["Si", 0.8103, 0.3188, 0.9119], ["O", 0.984, 0.1688, 0.8081], ["O", 0.5803, 0.8408, 0.8258], ["Si", 0.3288, 0.2012, 0.9251], ["O", 0.5693, 0.4696, 0.7162], ["Si", 0.1602, 0.1204, 0.7359], ["O", 0.5439, 0.3809, 0.6652], ["Si", 0.6684, 0.2622, 0.8239], ["O", 0.5996, 0.7613, 0.7625], ["O", 0.4444, 0.7579, 0.9038], ["Si", 0.1801, 0.989, 0.8803], ["O", 0.7721, 0.8242, 0.8872], ["O", 0.7541, 0.6428, 0.679], ["O", 0.2416, 0.2712, 0.9365], ["O", 0.6007, 0.0074, 0.7835], ["O", 0.1782, 0.4357, 0.9568], ["Si", 0.1133, 0.9126, 0.6436], ["O", 0.8938, 0.7895, 0.9268], ["O", 0.3268, 0.2325, 0.7323], ["O", 0.4924, 0.5073, 0.6245], ["O", 0.5978, 0.0031, 0.9641], ["O", 0.8614, 0.9702, 0.771], ["Si", 0.7286, 0.9505, 0.6473], ["O", 0.7685, 0.782, 0.9727], ["Si", 0.1174, 0.5247, 0.8476], ["Si", 0.5998, 0.5172, 0.6837], ["Si", 0.1159, 0.4129, 0.6455], ["O", 0.2781, 0.1459, 0.8937], ["O", 0.4316, 0.2241, 0.622], ["Si", 0.3601, 0.5584, 0.6905], ["O", 0.9911, 0.514, 0.9644], ["O", 0.1495, 0.9758, 0.746], ["Si", 0.7667, 0.8279, 0.7539], ["O", 0.3738, 0.889, 0.8181], ["Si", 0.7378, 0.074, 0.9453], ["O", 0.153, 0.605, 0.8169], ["Si", 0.4309, 0.8566, 0.6479], ["Si", 0.8173, 0.2226, 0.732], ["Si", 0.3964, 0.6206, 0.8843], ["Si", 0.422, 0.401, 0.7328], ["Si", 0.5019, 0.871, 0.8014], ["O", 0.7582, 0.6815, 0.7654], ["O", 0.7248, 0.1527, 0.9175], ["Be", 0.383, 0.0884, 0.6398], ["O", 0.7586, 0.4065, 0.9303], ["Si", 0.8671, 0.8898, 0.9477], ["O", 0.7433, 0.4279, 0.8342], ["Si", 0.873, 0.9255, 0.8621], ["Si", 0.8364, 0.4916, 0.8628], ["Si", 0.078, 0.492, 0.9407], ["Si", 0.2586, 0.7413, 0.7004], ["Si", 0.8867, 0.0083, 0.7029], ["O", 0.8818, 0.3715, 0.7162], ["O", 0.663, 0.4708, 0.9713], ["O", 0.9957, 0.3554, 0.6697], ["O", 0.1086, 0.1845, 0.7605], ["Si", 0.8764, 0.6495, 0.6593], ["O", 0.4696, 0.4718, 0.7636], ["O", 0.5115, 0.6031, 0.6748], ["O", 0.8775, 0.0744, 0.8575], ["O", 0.5287, 0.1506, 0.8391], ["O", 0.7755, 0.0794, 0.626], ["O", 0.2617, 0.9624, 0.8562], ["Be", 0.3934, 0.0144, 0.8402], ["O", 0.055, 0.0846, 0.7091], ["O", 0.522, 0.6416, 0.8627], ["O", 0.3253, 0.4459, 0.7149], ["O", 0.19, 0.6317, 0.9242], ["O", 0.1462, 0.8903, 0.9079], ["O", 0.7841, 0.3477, 0.8801], ["O", 0.7756, 0.9555, 0.9353], ["O", 0.3783, 0.7342, 0.7851], ["O", 0.4939, 0.3078, 0.9275], ["O", 0.6293, 0.2564, 0.7901], ["O", 0.1548, 0.8204, 0.6232], ["Si", 0.9211, 0.204, 0.8356], ["O", 0.5755, 0.6094, 0.8098], ["Si", 0.6377, 0.4431, 0.9374], ["O", 0.6733, 0.8021, 0.6286], ["Si", 0.7852, 0.6981, 0.9021], ["O", 0.0112, 0.7986, 0.667], ["O", 0.2564, 0.5018, 0.6645], ["O", 0.4441, 0.4921, 0.9606], ["O", 0.8063, 0.864, 0.7212], ["O", 0.0261, 0.9712, 0.6261], ["Si", 0.618, 0.7219, 0.8352], ["Be", 0.5246, 0.6516, 0.6392], ["Be", 0.4795, 0.3684, 0.6373], ["O", 0.361, 0.9017, 0.9319], ["O", 0.0043, 0.563, 0.8594], ["O", 0.0948, 0.515, 0.624], ["O", 0.827, 0.1097, 0.7121], ["O", 0.6558, 0.1726, 0.7396], ["O", 0.7885, 0.8138, 0.8366], ["O", 0.2694, 0.8456, 0.7247], ["Si", 0.5931, 0.6185, 0.7761], ["O", 0.1076, 0.6009, 0.6997], ["O", 0.294, 0.079, 0.9484], ["Si", 0.5713, 0.1247, 0.769], ["O", 0.8213, 0.6146, 0.8783], ["Si", 0.3138, 0.438, 0.94], ["O", 0.8865, 0.5145, 0.6694], ["Si", 0.3523, 0.7526, 0.9312], ["Si", 0.96, 0.1377, 0.7753], ["O", 0.8651, 0.192, 0.9638], ["O", 0.1796, 0.7996, 0.7778], ["O", 0.1329, 0.2996, 0.6273]]}, "structure_after_r2scan": {"lattice_angstrom": [[9.567, 5.524, 0.0], [-9.567, 5.524, 0.0], [0.0, 0.0, 47.669]], "sites_fractional": [["Ga", 0.0098, 0.4992, 0.5899], ["Ga", 0.1641, 0.831, 0.5864], ["Ga", 0.0063, 0.9954, 0.5898], ["Ga", 0.1614, 0.328, 0.59], ["Ga", 0.336, 0.6703, 0.5902], ["Ga", 0.3415, 0.1738, 0.5869], ["Ga", 0.4995, 0.5038, 0.5863], ["Ga", 0.6717, 0.8312, 0.5889], ["Ga", 0.4942, 0.9989, 0.5893], ["Ga", 0.6685, 0.3351, 0.5825], ["Ga", 0.8369, 0.6653, 0.5904], ["Ga", 0.8294, 0.1535, 0.5908], ["N", 0.1719, 0.667, 0.5747], ["N", 0.3336, 0.0026, 0.5743], ["N", 0.1707, 0.1675, 0.5757], ["N", 0.3279, 0.5002, 0.5758], ["N", 0.5051, 0.8373, 0.576], ["N", 0.5058, 0.3412, 0.5727], ["N", 0.6707, 0.6663, 0.575], ["N", 0.8386, 0.9955, 0.5755], ["N", 0.6649, 0.164, 0.5768], ["N", 0.8407, 0.4991, 0.576], ["N", 0.9963, 0.8276, 0.5738], ["N", 0.9921, 0.3236, 0.576], ["Ga", 0.1679, 0.6666, 0.5342], ["Ga", 0.3332, 0.0001, 0.5338], ["Ga", 0.1664, 0.1667, 0.5346], ["Ga", 0.3312, 0.5001, 0.5346], ["Ga", 0.5006, 0.8335, 0.5347], ["Ga", 0.4997, 0.3344, 0.5324], ["Ga", 0.6683, 0.6674, 0.5343], ["Ga", 0.8346, 0.9992, 0.5347], ["Ga", 0.6667, 0.1645, 0.5342], ["Ga", 0.8367, 0.5024, 0.5342], ["Ga", 0.9989, 0.8328, 0.5339], ["Ga", 0.9986, 0.3317, 0.535], ["N", 0.0, 0.5, 0.5207], ["N", 0.1667, 0.8333, 0.5207], ["N", 0.0, 0.0, 0.5207], ["N", 0.1667, 0.3333, 0.5207], ["N", 0.3333, 0.6667, 0.5207], ["N", 0.3333, 0.1667, 0.5207], ["N", 0.5, 0.5, 0.5207], ["N", 0.6667, 0.8333, 0.5207], ["N", 0.5, 0.0, 0.5207], ["N", 0.6667, 0.3333, 0.5207], ["N", 0.8333, 0.6667, 0.5207], ["N", 0.8333, 0.1667, 0.5207], ["Ga", 0.0, 0.5, 0.4796], ["Ga", 0.1667, 0.8333, 0.4796], ["Ga", 0.0, 0.0, 0.4796], ["Ga", 0.1667, 0.3333, 0.4796], ["Ga", 0.3333, 0.6667, 0.4796], ["Ga", 0.3333, 0.1667, 0.4796], ["Ga", 0.5, 0.5, 0.4796], ["Ga", 0.6667, 0.8333, 0.4796], ["Ga", 0.5, 0.0, 0.4796], ["Ga", 0.6667, 0.3333, 0.4796], ["Ga", 0.8333, 0.6667, 0.4796], ["Ga", 0.8333, 0.1667, 0.4796], ["N", 0.1667, 0.6667, 0.4662], ["N", 0.3333, 1.0, 0.4662], ["N", 0.1667, 0.1667, 0.4662], ["N", 0.3333, 0.5, 0.4662], ["N", 0.5, 0.8333, 0.4662], ["N", 0.5, 0.3333, 0.4662], ["N", 0.6667, 0.6667, 0.4662], ["N", 0.8333, 1.0, 0.4662], ["N", 0.6667, 0.1667, 0.4662], ["N", 0.8333, 0.5, 0.4662], ["N", 0.0, 0.8333, 0.4662], ["N", 1.0, 0.3333, 0.4662], ["Ga", 0.1667, 0.6667, 0.4251], ["Ga", 0.3333, 1.0, 0.4251], ["Ga", 0.1667, 0.1667, 0.4251], ["Ga", 0.3333, 0.5, 0.4251], ["Ga", 0.5, 0.8333, 0.4251], ["Ga", 0.5, 0.3333, 0.4251], ["Ga", 0.6667, 0.6667, 0.4251], ["Ga", 0.8333, 1.0, 0.4251], ["Ga", 0.6667, 0.1667, 0.4251], ["Ga", 0.8333, 0.5, 0.4251], ["Ga", 0.0, 0.8333, 0.4251], ["Ga", 1.0, 0.3333, 0.4251], ["N", 0.0, 0.5, 0.4117], ["N", 0.1667, 0.8333, 0.4117], ["N", 0.0, 0.0, 0.4117], ["N", 0.1667, 0.3333, 0.4117], ["N", 0.3333, 0.6667, 0.4117], ["N", 0.3333, 0.1667, 0.4117], ["N", 0.5, 0.5, 0.4117], ["N", 0.6667, 0.8333, 0.4117], ["N", 0.5, 0.0, 0.4117], ["N", 0.6667, 0.3333, 0.4117], ["N", 0.8333, 0.6667, 0.4117], ["N", 0.8333, 0.1667, 0.4117], ["Ga", 0.0, 0.5, 0.3707], ["Ga", 0.1667, 0.8333, 0.3707], ["Ga", 0.0, 0.0, 0.3707], ["Ga", 0.1667, 0.3333, 0.3707], ["Ga", 0.3333, 0.6667, 0.3707], ["Ga", 0.3333, 0.1667, 0.3707], ["Ga", 0.5, 0.5, 0.3707], ["Ga", 0.6667, 0.8333, 0.3707], ["Ga", 0.5, 0.0, 0.3707], ["Ga", 0.6667, 0.3333, 0.3707], ["Ga", 0.8333, 0.6667, 0.3707], ["Ga", 0.8333, 0.1667, 0.3707], ["N", 0.1667, 0.6667, 0.3572], ["N", 0.3333, 1.0, 0.3572], ["N", 0.1667, 0.1667, 0.3572], ["N", 0.3333, 0.5, 0.3572], ["N", 0.5, 0.8333, 0.3572], ["N", 0.5, 0.3333, 0.3572], ["N", 0.6667, 0.6667, 0.3572], ["N", 0.8333, 1.0, 0.3572], ["N", 0.6667, 0.1667, 0.3572], ["N", 0.8333, 0.5, 0.3572], ["N", 0.0, 0.8333, 0.3572], ["N", 1.0, 0.3333, 0.3572], ["H", 0.3333, 1.0, 0.3358], ["H", 0.1667, 0.1667, 0.3358], ["H", 0.3333, 0.5, 0.3358], ["H", 0.5, 0.8333, 0.3358], ["H", 0.6667, 0.6667, 0.3358], ["H", 0.6667, 0.1667, 0.3358], ["H", 0.8333, 0.5, 0.3358], ["H", 0.0, 0.8333, 0.3358], ["H", 1.0, 0.3333, 0.3358], ["Ga", 0.9993, 0.5054, 0.0019], ["Ga", 0.16, 0.8283, 0.9993], ["Ga", 0.999, 0.0006, 0.9995], ["Ga", 0.1653, 0.3428, 0.9994], ["Ga", 0.34, 0.6704, 0.999], ["Ga", 0.3309, 0.1619, 0.0035], ["Ga", 0.4926, 0.4909, 0.9974], ["Ga", 0.6689, 0.8308, 0.9993], ["Ga", 0.518, 0.9993, 0.9981], ["Ga", 0.6676, 0.349, 0.0005], ["Ga", 0.8199, 0.6738, 0.0003], ["Ga", 0.8374, 0.1719, 0.0011], ["N", 0.1721, 0.6696, 0.0132], ["N", 0.3385, 0.9966, 0.0105], ["N", 0.1669, 0.1719, 0.0115], ["N", 0.3311, 0.5009, 0.0131], ["N", 0.5034, 0.8326, 0.0143], ["N", 0.4919, 0.3279, 0.0144], ["N", 0.6487, 0.6547, 0.0151], ["N", 0.8329, 0.001, 0.0138], ["N", 0.6692, 0.1783, 0.0121], ["N", 0.8349, 0.5113, 0.0139], ["N", 0.9974, 0.8338, 0.0139], ["N", 0.002, 0.338, 0.0144], ["Ga", 0.1685, 0.6672, 0.054], ["Ga", 0.3346, 0.9982, 0.0537], ["Ga", 0.1656, 0.1677, 0.0542], ["Ga", 0.3338, 0.5008, 0.0538], ["Ga", 0.5006, 0.8325, 0.0544], ["Ga", 0.4997, 0.3343, 0.0549], ["Ga", 0.6637, 0.6649, 0.0547], ["Ga", 0.8326, 0.9991, 0.0542], ["Ga", 0.6666, 0.1683, 0.0538], ["Ga", 0.8338, 0.5023, 0.0545], ["Ga", 0.9991, 0.8327, 0.0543], ["Ga", 0.0008, 0.3339, 0.0548], ["N", 0.0, 0.5, 0.0679], ["N", 0.1667, 0.8333, 0.0679], ["N", 0.0, 0.0, 0.0679], ["N", 0.1667, 0.3333, 0.0679], ["N", 0.3333, 0.6667, 0.0679], ["N", 0.3333, 0.1667, 0.0679], ["N", 0.5, 0.5, 0.0679], ["N", 0.6667, 0.8333, 0.0679], ["N", 0.5, 0.0, 0.0679], ["N", 0.6667, 0.3333, 0.0679], ["N", 0.8333, 0.6667, 0.0679], ["N", 0.8333, 0.1667, 0.0679], ["Ga", 0.0, 0.5, 0.109], ["Ga", 0.1667, 0.8333, 0.109], ["Ga", 0.0, 0.0, 0.109], ["Ga", 0.1667, 0.3333, 0.109], ["Ga", 0.3333, 0.6667, 0.109], ["Ga", 0.3333, 0.1667, 0.109], ["Ga", 0.5, 0.5, 0.109], ["Ga", 0.6667, 0.8333, 0.109], ["Ga", 0.5, 0.0, 0.109], ["Ga", 0.6667, 0.3333, 0.109], ["Ga", 0.8333, 0.6667, 0.109], ["Ga", 0.8333, 0.1667, 0.109], ["N", 0.1667, 0.6667, 0.1224], ["N", 0.3333, 1.0, 0.1224], ["N", 0.1667, 0.1667, 0.1224], ["N", 0.3333, 0.5, 0.1224], ["N", 0.5, 0.8333, 0.1224], ["N", 0.5, 0.3333, 0.1224], ["N", 0.6667, 0.6667, 0.1224], ["N", 0.8333, 1.0, 0.1224], ["N", 0.6667, 0.1667, 0.1224], ["N", 0.8333, 0.5, 0.1224], ["N", 0.0, 0.8333, 0.1224], ["N", 1.0, 0.3333, 0.1224], ["Ga", 0.1667, 0.6667, 0.1635], ["Ga", 0.3333, 1.0, 0.1635], ["Ga", 0.1667, 0.1667, 0.1635], ["Ga", 0.3333, 0.5, 0.1635], ["Ga", 0.5, 0.8333, 0.1635], ["Ga", 0.5, 0.3333, 0.1635], ["Ga", 0.6667, 0.6667, 0.1635], ["Ga", 0.8333, 1.0, 0.1635], ["Ga", 0.6667, 0.1667, 0.1635], ["Ga", 0.8333, 0.5, 0.1635], ["Ga", 0.0, 0.8333, 0.1635], ["Ga", 1.0, 0.3333, 0.1635], ["N", 0.0, 0.5, 0.1769], ["N", 0.1667, 0.8333, 0.1769], ["N", 0.0, 0.0, 0.1769], ["N", 0.1667, 0.3333, 0.1769], ["N", 0.3333, 0.6667, 0.1769], ["N", 0.3333, 0.1667, 0.1769], ["N", 0.5, 0.5, 0.1769], ["N", 0.6667, 0.8333, 0.1769], ["N", 0.5, 0.0, 0.1769], ["N", 0.6667, 0.3333, 0.1769], ["N", 0.8333, 0.6667, 0.1769], ["N", 0.8333, 0.1667, 0.1769], ["Ga", 0.0, 0.5, 0.2179], ["Ga", 0.1667, 0.8333, 0.2179], ["Ga", 0.0, 0.0, 0.2179], ["Ga", 0.1667, 0.3333, 0.2179], ["Ga", 0.3333, 0.6667, 0.2179], ["Ga", 0.3333, 0.1667, 0.2179], ["Ga", 0.5, 0.5, 0.2179], ["Ga", 0.6667, 0.8333, 0.2179], ["Ga", 0.5, 0.0, 0.2179], ["Ga", 0.6667, 0.3333, 0.2179], ["Ga", 0.8333, 0.6667, 0.2179], ["Ga", 0.8333, 0.1667, 0.2179], ["N", 0.1667, 0.6667, 0.2314], ["N", 0.3333, 1.0, 0.2314], ["N", 0.1667, 0.1667, 0.2314], ["N", 0.3333, 0.5, 0.2314], ["N", 0.5, 0.8333, 0.2314], ["N", 0.5, 0.3333, 0.2314], ["N", 0.6667, 0.6667, 0.2314], ["N", 0.8333, 1.0, 0.2314], ["N", 0.6667, 0.1667, 0.2314], ["N", 0.8333, 0.5, 0.2314], ["N", 0.0, 0.8333, 0.2314], ["N", 1.0, 0.3333, 0.2314], ["H", 0.3333, 1.0, 0.2528], ["H", 0.1667, 0.1667, 0.2528], ["H", 0.3333, 0.5, 0.2528], ["H", 0.5, 0.8333, 0.2528], ["H", 0.6667, 0.6667, 0.2528], ["H", 0.6667, 0.1667, 0.2528], ["H", 0.8333, 0.5, 0.2528], ["H", 0.0, 0.8333, 0.2528], ["H", 1.0, 0.3333, 0.2528], ["O", 0.6481, 0.5641, 0.9205], ["O", 0.8798, 0.2134, 0.7619], ["O", 0.0367, 0.3401, 0.8465], ["O", 0.4003, 0.7165, 0.6288], ["O", 0.3669, 0.6908, 0.7066], ["O", 0.83, 0.9616, 0.671], ["Si", 0.9593, 0.4569, 0.6906], ["O", 0.3904, 0.0344, 0.7637], ["O", 0.775, 0.1895, 0.8284], ["O", 0.3902, 0.6829, 0.9616], ["Si", 0.241, 0.7276, 0.7989], ["O", 0.3441, 0.4809, 0.9082], ["O", 0.2993, 0.8131, 0.6706], ["O", 0.8231, 0.6229, 0.6274], ["O", 0.2514, 0.5697, 0.8654], ["O", 0.014, 0.9961, 0.9616], ["O", 0.5721, 0.9105, 0.6631], ["Si", 0.2234, 0.895, 0.9368], ["O", 0.9683, 0.3644, 0.9169], ["Si", 0.2397, 0.9069, 0.7538], ["O", 0.1259, 0.8041, 0.9621], ["O", 0.0233, 0.9299, 0.8669], ["O", 0.2466, 0.0311, 0.6578], ["O", 0.4392, 0.9851, 0.6284], ["Si", 0.8011, 0.3004, 0.9124], ["O", 0.9769, 0.1565, 0.8085], ["O", 0.5606, 0.8058, 0.8221], ["Si", 0.3244, 0.1785, 0.9203], ["O", 0.5538, 0.4615, 0.716], ["Si", 0.1444, 0.1082, 0.7363], ["O", 0.5375, 0.3781, 0.6651], ["Si", 0.6542, 0.2331, 0.8253], ["O", 0.5866, 0.7557, 0.7695], ["O", 0.4389, 0.7389, 0.9042], ["Si", 0.1754, 0.9545, 0.8777], ["O", 0.765, 0.8046, 0.8872], ["O", 0.7444, 0.6391, 0.6795], ["O", 0.2275, 0.2417, 0.9298], ["O", 0.5859, 0.9806, 0.7789], ["O", 0.1655, 0.4037, 0.9561], ["Si", 0.1057, 0.9089, 0.6442], ["O", 0.8954, 0.7759, 0.9259], ["O", 0.3093, 0.2227, 0.7312], ["O", 0.4851, 0.504, 0.6246], ["O", 0.6141, 0.9741, 0.9674], ["O", 0.854, 0.9587, 0.772], ["Si", 0.7184, 0.9453, 0.6474], ["O", 0.7707, 0.7772, 0.9719], ["Si", 0.1078, 0.5093, 0.8476], ["Si", 0.5897, 0.5129, 0.6839], ["Si", 0.1054, 0.4127, 0.6462], ["O", 0.2773, 0.1147, 0.8893], ["O", 0.4206, 0.2197, 0.6226], ["Si", 0.35, 0.5557, 0.6905], ["O", 0.987, 0.4956, 0.9645], ["O", 0.1361, 0.9666, 0.7475], ["Si", 0.7496, 0.8204, 0.7553], ["O", 0.3738, 0.8654, 0.8142], ["Si", 0.7442, 0.0602, 0.9456], ["O", 0.1459, 0.5908, 0.8172], ["Si", 0.4208, 0.852, 0.6479], ["Si", 0.8044, 0.2166, 0.7328], ["Si", 0.3871, 0.6024, 0.8843], ["Si", 0.4045, 0.391, 0.732], ["Si", 0.4958, 0.8307, 0.794], ["O", 0.7356, 0.6678, 0.7627], ["O", 0.7122, 0.1357, 0.9198], ["Be", 0.374, 0.0846, 0.6403], ["O", 0.7524, 0.3924, 0.93], ["Si", 0.8737, 0.8801, 0.9467], ["O", 0.7278, 0.4, 0.8349], ["Si", 0.8676, 0.904, 0.8621], ["Si", 0.8236, 0.4679, 0.8629], ["Si", 0.0702, 0.4685, 0.9409], ["Si", 0.2508, 0.7377, 0.7011], ["Si", 0.8661, 0.999, 0.7037], ["O", 0.8758, 0.3689, 0.7181], ["O", 0.6479, 0.4482, 0.9702], ["O", 0.989, 0.3527, 0.6712], ["O", 0.0967, 0.1779, 0.7605], ["Si", 0.8674, 0.6441, 0.6599], ["O", 0.4508, 0.462, 0.7631], ["O", 0.5011, 0.5982, 0.6749], ["O", 0.8791, 0.0566, 0.858], ["O", 0.5141, 0.1209, 0.84], ["O", 0.7685, 0.0749, 0.6261], ["O", 0.2481, 0.9196, 0.853], ["Be", 0.3849, 0.9787, 0.8376], ["O", 0.0323, 0.0647, 0.7105], ["O", 0.5115, 0.6231, 0.8625], ["O", 0.3103, 0.4387, 0.7142], ["O", 0.1873, 0.6095, 0.9256], ["O", 0.1516, 0.8617, 0.9061], ["O", 0.7751, 0.3245, 0.8803], ["O", 0.7895, 0.9518, 0.9333], ["O", 0.3512, 0.701, 0.7805], ["O", 0.488, 0.294, 0.9232], ["O", 0.6188, 0.2302, 0.7915], ["O", 0.1488, 0.819, 0.6235], ["Si", 0.9137, 0.1859, 0.8366], ["O", 0.5713, 0.5807, 0.8106], ["Si", 0.6276, 0.4245, 0.9363], ["O", 0.6648, 0.7977, 0.6287], ["Si", 0.7793, 0.6803, 0.9023], ["O", 0.0027, 0.7935, 0.6673], ["O", 0.2476, 0.5064, 0.6643], ["O", 0.4143, 0.4382, 0.9619], ["O", 0.7715, 0.8564, 0.7224], ["O", 0.0194, 0.9687, 0.6267], ["Si", 0.607, 0.6998, 0.8349], ["Be", 0.5164, 0.6475, 0.6392], ["Be", 0.4712, 0.3648, 0.6374], ["O", 0.3611, 0.8779, 0.9357], ["O", 0.9917, 0.544, 0.8594], ["O", 0.0738, 0.5097, 0.6255], ["O", 0.8149, 0.108, 0.7117], ["O", 0.6426, 0.1669, 0.7397], ["O", 0.7771, 0.7956, 0.8365], ["O", 0.2599, 0.8421, 0.725], ["Si", 0.5786, 0.5991, 0.7772], ["O", 0.1, 0.597, 0.7009], ["O", 0.2955, 0.0619, 0.9443], ["Si", 0.5575, 0.1053, 0.7688], ["O", 0.8055, 0.5887, 0.8788], ["Si", 0.2985, 0.4033, 0.9385], ["O", 0.8761, 0.5099, 0.6713], ["Si", 0.3501, 0.7282, 0.9325], ["Si", 0.9492, 0.1282, 0.7759], ["O", 0.8687, 0.1829, 0.9638], ["O", 0.1658, 0.7859, 0.778], ["O", 0.127, 0.3026, 0.6277]]}, "definitions": "The barrier for holes is the channel's valence edge less the insulator's, and that for electrons is the insulator's conduction edge less the channel's. By our own rule, the glass's valence edge passes over one filled level for every 20 anions, which in oxides usually puts it 0.2 to 0.7 eV under the highest, and with nitrogen can put it further. Its conduction edge passes over up to as many empty levels that are spread over fewer than ten atoms.", "notes_on_the_results": {"known_limit": "Against 12 measured cases on GaN and SiC, ten of this method's conduction edges were within about 0.8 eV, as often high as low. MgO's was about 3 eV too low, and that of an oxide of Al and Ti 1.5 eV too high. So a change in the barrier for electrons between insulators was no better than predicting none. "}, "run_times": ["r²SCAN and HSE06 on the channel's crystal (4 atoms): 11 s on 16 vCPUs (Intel Xeon).", "melt, quench and vibrations of the glass with PET-MAD, 6 runs (116 atoms): 2,391 to 2,605 s each on 4 vCPUs (AMD EPYC).", "r²SCAN relaxation of the glass in the DFT code, 6 runs (116 atoms): 122 to 390 s each on 16 vCPUs (AMD EPYC, Intel Xeon).", "levels of the glass in the DFT code, once with HSE06 and twice with dielectric-dependent PBE0, 6 runs (116 atoms): 245 to 318 s each on 16 vCPUs (AMD EPYC, Intel Xeon).", "melt and quench of the insulator on the channel with PET-MAD, 10 runs (299 atoms): 760 to 2,266 s each on 16 vCPUs (AMD EPYC, Intel Xeon).", "r²SCAN relaxation of the stack in the DFT code, 10 runs (389 atoms): 322 to 597 s each on 16 vCPUs (AMD EPYC, Intel Xeon)."]}